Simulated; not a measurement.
{"formula": "CoNiZnSn", "space_group": "F-43m", "property": "optical response and colour of a metal", "method": {"name": "r²SCAN", "program": "dft", "known_error": "In our tests on 21 metals, its reflectance near 633 nm missed the measured one by 4 percentage points in the median, but by 19 to 28 in copper, TiN and AuAl₂, and in an earlier test by 38 in VN."}, "notes": ["The spectrum is that of independent particles, without local fields or spin–orbit coupling. The free electrons' damping isn't calculated, but taken as 0.1 eV. The transitions between bands are smeared by 0.1 eV, and their lifetimes, which would smooth peaks and dips, are left out.", "A reflectance is a flat surface's at normal incidence, and the colour is that of its mirror reflection in daylight. They and ε are means over polarisations. The film is free-standing and has that mean ε, and the sunlight is AM1.5G. The sphere is far smaller than the wavelength, and a value for a range is a mean over photon energy. The dip is the lowest clear local minimum from 390 to 750 nm, and its place is only rough.", "These are the figures of the magnetic order that is given, and can change much with that order. The plasma energy and colour can be far off if the moments are false.", "The lowest plasmon is taken as the first energy at which ε₁ rises through zero with an ε₂ under 2, or under 5 if that zero is sharp. The strongest peak of energy loss can lie far higher. Over 8 eV ε₁ often grazes zero, so the plasmon can be many eV wide, and another zero could have counted. Its energy hasn't been tested against measurement.", "The remaining notes are on the crystal's structure and ground state.", "r²SCAN puts the magnetic metals Cr, Fe and Co too low in energy beside many of their compounds, so one that has been made can seem unstable, most of all where that element is among its competing phases.", "r²SCAN can give a metal moments that are too large, or that the real one lacks, and can choose the wrong order."], "values": {"unscreened_plasma_energy_of_free_electrons_eV": 6.21, "lowest_plasmon_eV": 17.64, "interband_onset_eV": null, "reflectance_percent": {"450 nm": 47, "550 nm": 48, "633 nm": 43, "650 nm": 44}, "permittivity_at_633_nm": {"ε1": 3.4, "ε2": 13}, "dip_in_reflectance": {"wavelength_nm": 620, "reflectance_percent": 42}, "interband_ε2": {"0.5 eV": 5.9, "0.75 eV": 7.4, "1 eV": 8.8, "1.25 eV": 9.7, "1.5 eV": 11, "2 eV": 13, "3 eV": 10, "5 eV": 9.5}, "colour_CIELAB": {"L*": 74, "a*": -5, "b*": 0, "C*": 5}, "sunlight_absorbed_by_an_opaque_piece_percent": 44, "daylight_through_a_10_nm_film_percent": 28, "absorption_of_a_small_sphere_in_water_um2_per_um3": {"400 to 700 nm": 17, "700 to 1350 nm": 9.4}, "mean_interband_ε2_from_800_to_2500_nm": 8.5}, "structure": {"cell": {"a": 6.006}, "sites": [["Co", "4a", 0, 0, 0], ["Ni", "4b", 0.5, 0.5, 0.5], ["Zn", "4c", 0.25, 0.25, 0.25], ["Sn", "4d", 0.75, 0.75, 0.75]], "relaxed_in": "r²SCAN", "starting_structure": "a calculated one from the Alexandria database"}, "ground_state": {"method": "r²SCAN", "program": "dft", "energy_above_hull_meV_per_atom": 98, "magnetic_order": "ferromagnetic"}, "notes_on_the_results": {"notes": ["The mean ε₁ first rises through zero at 1.53 eV, but with an ε₂ of 12 that is too damped to count as a plasmon. The lowest zero that is sharp, or has little loss, is the plasmon at 17.64 eV.", "Up to 8 eV, the mean ε₂ of the transitions between bands has local peaks of 16 at 2.3 eV, 12 at 4.3 eV and 18 at 5.6 eV. It is already over 1 at 0.3 eV, the lowest energy that is looked at, so no onset is given. A clear window, in which it stays under 1 just above the plasmon, is looked for only where the plasmon lies under 5 eV.", "Between 0.5 and 5 eV, a small sphere of it in water absorbs with its most prominent peak at 4.72 eV, where its cross-section for each volume is 39 μm² per μm³ and ε is 2.3 + 9.2i. The sphere's plasmon needs ε₁ near −3.5 and a small ε₂."]}, "run_times": {"this_property": ["r²SCAN single point with independent-particle optics (4 atoms, 16×16×16 k-mesh, 60 bands, k·p interpolation between the k-points, spin-polarised): 53 s on 4 vCPUs (AMD EPYC)."]}}